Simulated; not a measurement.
{"formula": "Na3PbIn3O8", "space_group": "R-3m", "property": "band gap", "method": {"name": "HSE06, without phonons or spin–orbit coupling, but for the values that name the coupling", "program": "dft", "known_error": "In our tests on 31 oxides and halides of Zn, Cd, Ga, In, Ge, Sn or Sb, HSE06's gap was nearly always narrower than the measured one, by 0.55 eV on average."}, "notes": ["The change that spin–orbit coupling makes to the gap is from HSE06 made self-consistent with it."], "values": {"band_gap_eV": 3.03, "gap_type": "direct", "valence_top_at": "Γ", "conduction_bottom_at": "Γ", "least_direct_gap_eV": 3.03, "band_gap_with_spin_orbit_eV": 3.01, "least_direct_gap_with_spin_orbit_eV": 3.01}, "structure": {"cell": {"a": 6.518, "c": 16.522}, "sites": [["Na", "9d", 0.5, 0, 0.5], ["Pb", "3a", 0, 0, 0], ["In", "9e", 0.5, 0, 0], ["O", "6c", 0, 0, 0.2637], ["O", "18h", 0.1643, 0.8357, 0.0692]], "relaxed_in": "r²SCAN", "starting_structure": "a calculated one from the Alexandria database"}, "ground_state": {"method": "r²SCAN", "program": "dft", "energy_above_hull_meV_per_atom": 36, "band_gap_eV": 2.17, "band_gap_with_spin_orbit_eV": 2.15, "magnetic_order": "none"}, "run_times": {"this_property": ["HSE06 single point, 2 runs (15 atoms): 9 s (16 k-points) and 20 s (4×4×4 k-mesh) on 16 vCPUs (Intel Xeon).", "HSE06+SOC single point (15 atoms, 16 k-points): 52 s on 16 vCPUs (Intel Xeon).", "Together these used 22 vCPU-minutes."]}}